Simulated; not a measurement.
{"material": "amorphous SiO₂/largely crystalline HfO₂ with an oxide layer of Y, at 10.9×10¹⁴ cations/cm²", "family": "thinner and thicker dipole layers between amorphous silica and largely crystalline hafnia", "design": {"dopant": "Y", "codopant": null, "share": 50, "cations": 12}, "added_cations_1e14_per_cm2": {"Y": 10.88}, "method": "Learned potentials made this structure. NEP89 quenched the two films, and PET-MAD relaxed them, and then, with every mass set to 25 u, melted the middle of the stack at 5000 K, held it at 3200 K for 4.5 ps, cooled it to 1400 K in 9 ps and then to 100 K, and relaxed it. r²SCAN at 500 eV (PAW, Γ point, dipole correction) then relaxed it for up to 12 steps, towards 0.12 eV/Å. Atoms tagged 0 stayed where the potentials put them, and those tagged 2 moved as one body. The undoped stacks' and crystalline oxides' values were calculated beforehand in the DFT code, with the same PAW files. A threshold shift is the vacuum step of a blank, which is the same stack with a layer of HfO₂, less this stack's. The blank's layer has as many cations as this one. What HSE06 adds to the blank is taken from a blank with eight. No cell was tested for whether bonds still join the silica to the hafnia.", "check_against_measurements": "At this dose the method failed its check. With La, Al and Y, mean shifts from the blank were 0.37 V off, where predicting no shift gives 0.29, though the three came out in the measured order. From the stack with no layer, which wasn't the check's zero, they were 0.20 V off. The measured values were interpolated or scaled from other doses, and the other elements and quantities are unchecked at this one. Measured with Y alone, in other stacks: −0.14 V for 0.1 nm of its oxide, and −0.22 V for 0.7 nm (Zheng et al., IEEE Transactions on Electron Devices, 2022).", "limits": "There is no silicon channel, gate metal or fixed charge, and the layer was put at the interface by hand. The potentials have no explicit long-range electrostatics. PET-MAD's energies favour large dipoles more than r²SCAN's do, so it probably exaggerates differences between layers. The slab's free faces can set its gap. The melt's height is fixed by an assumed volume for each oxide, which the added thickness mostly repeats.", "note": "This is one small glass. Its step scatters from glass to glass by 0.6 to 1.2 V, depending on the layer, so only the mean of many is a prediction. A state's shares are as the DFT code divides it among the atoms, and another division would give other shares.", "zero_of_the_shifts": "The blank only adds HfO₂ to HfO₂, which should shift nothing, yet its vacuum step lies 0.41 ± 0.05 V from that of the stack with no layer, for an unknown cause. So the zero of these shifts is unsure by about that much, and those from the blank were mostly more negative than the measured ones.", "threshold_shift_of_all_cells_V": {"mean": -0.667, "standard_error": 0.079, "cells": 128, "mean_from_the_stack_with_no_layer": -0.257}, "r2SCAN": {"vacuum_step_hafnia_less_silica_eV": -2.693, "slab_gap_eV": 3.151, "highest_filled_state_shares": {"O": 0.95, "Si": 0.03, "Hf": 0.0, "Y": 0.02}, "lowest_empty_state_shares": {"O": 0.39, "Si": 0.0, "Hf": 0.6, "Y": 0.0}, "threshold_shift_V": -0.099, "largest_force_left_eV_per_angstrom": 0.119, "dopants": {"Y": {"effective_coordination_number": 5.09, "oxygen_bond_angstrom": 2.248, "share_of_its_oxygens_on_Si": 0.32, "share_of_its_oxygens_on_Hf": 0.57}}, "Si_O_Si_bridges": 41, "oxygens_on_one_Si": 14, "O_O_bonds": 0}, "structure_from_the_learned_potentials": {"cell_angstrom": [10.5, 10.5, 31.0], "elements": "O O O O O O Si O O O O Si O Si O O O O O O Si Si O O O Si O O Si Si O O Si O O O Si Si O O O Si O Si O Si O O O O O Si Si Si O O Si Si O Si O Si O Si O O O Si O O O Si O Hf Hf O O Hf O Hf Hf O O Hf O O Hf O O O O O Hf Hf Hf O O O O O O Hf O Hf O O O Hf O Hf O Hf Hf Hf O O Hf O O O O O O Hf O O O O O O O O Hf O O O Hf Hf O O Hf Hf O O Y Y O O O O Y O Y Y O Y O O Y O Y Y O O Y Y O O O O O O O Y", "tags": "011100101001001010101011100101000010110010110100011001110010010011011101122211221122222221111111222122221222111221111121211112221121122121222111111111111111111111111111111111", "positions_angstrom": [[5.513, 0.102, 5.718], [9.468, 0.577, 9.831], [9.362, 4.819, 12.328], [6.293, 7.558, 10.654], [1.048, 9.253, 6.481], [4.401, 6.578, 8.606], [4.368, 3.741, 9.838], [0.268, 1.223, 5.676], [5.451, 0.905, 12.777], [9.171, 1.807, 7.663], [7.974, 6.078, 5.548], [6.066, 1.428, 11.426], [6.774, 4.021, 6.527], [9.333, 6.546, 8.29], [7.744, 1.676, 11.668], [2.059, 8.61, 8.795], [5.909, 9.932, 15.602], [5.366, 3.629, 8.608], [9.291, 6.339, 9.912], [2.837, 3.448, 9.168], [5.076, 7.739, 9.573], [8.251, 4.642, 6.327], [4.269, 5.066, 10.679], [8.243, 7.061, 12.197], [7.934, 1.397, 14.921], [6.03, 10.327, 8.732], [4.247, 4.987, 6.564], [6.19, 0.31, 10.239], [10.263, 1.562, 8.815], [2.36, 8.445, 10.383], [8.074, 7.434, 7.735], [4.642, 2.486, 6.309], [9.298, 1.867, 6.042], [9.106, 3.44, 5.605], [10.151, 0.712, 12.254], [2.879, 0.58, 6.217], [8.832, 0.47, 11.308], [2.091, 5.769, 12.012], [4.71, 0.629, 8.191], [7.489, 8.835, 5.622], [6.227, 8.536, 13.111], [4.408, 0.924, 6.601], [1.97, 6.982, 10.924], [1.288, 0.52, 12.025], [7.22, 0.104, 7.678], [1.651, 1.566, 14.755], [5.75, 8.758, 8.494], [9.016, 5.047, 7.716], [2.831, 7.26, 6.66], [1.888, 1.781, 11.186], [1.654, 9.634, 11.255], [1.318, 0.357, 6.597], [1.547, 7.996, 7.387], [1.658, 3.16, 10.302], [1.093, 6.24, 13.208], [1.566, 4.401, 11.309], [7.268, 7.373, 6.302], [4.265, 6.544, 6.984], [8.141, 9.526, 11.516], [5.257, 3.793, 6.996], [1.049, 0.831, 8.134], [7.171, 8.259, 11.847], [5.643, 7.14, 6.342], [7.098, 10.354, 6.066], [5.144, 2.711, 10.956], [3.975, 8.524, 10.472], [0.276, 7.023, 7.67], [7.514, 6.877, 17.51], [0.581, 2.644, 14.295], [0.25, 2.919, 9.535], [8.124, 0.929, 5.404], [8.528, 5.656, 11.231], [5.47, 1.77, 20.871], [0.44, 1.875, 25.165], [0.441, 7.13, 25.163], [5.693, 3.028, 25.586], [0.661, 6.76, 15.781], [3.263, 3.278, 16.882], [9.194, 8.28, 25.588], [9.191, 9.715, 24.059], [0.594, 0.689, 21.501], [9.243, 10.37, 21.868], [2.185, 8.278, 25.589], [7.44, 7.131, 25.168], [7.44, 0.626, 23.578], [3.94, 0.626, 23.576], [2.19, 4.464, 24.066], [5.691, 8.279, 25.596], [9.191, 5.837, 25.537], [2.148, 4.99, 21.851], [0.182, 2.342, 20.442], [3.89, 4.365, 19.884], [5.434, 8.135, 14.886], [2.206, 8.815, 19.653], [7.315, 0.611, 21.349], [5.759, 7.068, 21.518], [7.444, 3.352, 23.772], [3.94, 5.877, 23.581], [0.444, 5.868, 23.584], [0.61, 10.279, 19.719], [0.442, 3.343, 23.774], [3.94, 7.128, 25.168], [5.688, 0.588, 25.533], [2.189, 9.713, 24.058], [5.366, 2.946, 17.156], [0.44, 8.592, 23.765], [2.193, 5.835, 25.538], [5.692, 4.468, 24.062], [4.164, 5.005, 16.231], [3.948, 0.666, 21.471], [6.64, 7.383, 18.741], [5.69, 9.716, 24.064], [9.194, 4.466, 24.065], [7.362, 5.897, 21.482], [5.692, 4.576, 21.936], [9.189, 4.627, 21.909], [2.01, 3.531, 20.218], [3.531, 7.331, 20.197], [2.188, 3.025, 25.594], [7.878, 2.122, 20.16], [3.941, 3.351, 23.777], [0.425, 4.894, 19.836], [0.733, 7.707, 20.446], [4.092, 5.8, 21.398], [3.43, 7.987, 15.112], [9.189, 0.585, 25.532], [3.941, 8.599, 23.779], [0.44, 0.619, 23.58], [5.626, 9.94, 21.965], [2.178, 9.906, 21.909], [7.439, 5.878, 23.584], [9.797, 8.816, 14.674], [6.066, 4.668, 15.755], [9.191, 3.027, 25.591], [5.689, 5.837, 25.536], [5.826, 6.142, 14.434], [7.441, 1.882, 25.161], [0.187, 6.128, 21.447], [7.44, 8.6, 23.777], [2.189, 0.583, 25.53], [3.939, 1.878, 25.162], [9.162, 3.608, 19.909], [3.834, 10.087, 19.785], [8.896, 7.135, 21.164], [0.215, 1.225, 17.987], [5.716, 1.425, 14.8], [7.17, 7.746, 16.158], [7.131, 4.953, 10.997], [3.162, 2.123, 15.23], [9.012, 4.821, 15.122], [1.301, 8.883, 15.714], [1.66, 4.336, 16.476], [10.148, 5.137, 16.938], [5.52, 4.939, 12.427], [1.907, 0.452, 13.543], [5.873, 3.309, 19.416], [9.615, 3.193, 18.028], [7.255, 5.298, 17.206], [5.517, 8.604, 20.024], [9.301, 10.133, 17.631], [2.519, 5.911, 14.998], [9.005, 3.06, 13.802], [7.472, 4.758, 19.831], [1.147, 0.692, 16.049], [9.663, 6.646, 13.999], [8.264, 9.876, 15.745], [7.409, 9.76, 19.97], [3.403, 5.536, 12.967], [1.789, 8.731, 17.806], [2.425, 2.022, 21.485], [2.306, 2.499, 18.505], [6.247, 3.521, 14.13], [9.099, 6.999, 17.919], [9.305, 8.716, 19.405]]}, "structure_after_r2SCAN": {"cell_angstrom": [10.5, 10.5, 31.0], "elements": "O O O O O O Si O O O O Si O Si O O O O O O Si Si O O O Si O O Si Si O O Si O O O Si Si O O O Si O Si O Si O O O O O Si Si Si O O Si Si O Si O Si O Si O O O Si O O O Si O Hf Hf O O Hf O Hf Hf O O Hf O O Hf O O O O O Hf Hf Hf O O O O O O Hf O Hf O O O Hf O Hf O Hf Hf Hf O O Hf O O O O O O Hf O O O O O O O O Hf O O O Hf Hf O O Hf Hf O O Y Y O O O O Y O Y Y O Y O O Y O Y Y O O Y Y O O O O O O O Y", "tags": "011100101001001010101011100101000010110010110100011001110010010011011101122211221122222221111111222122221222111221111121211112221121122121222111111111111111111111111111111111", "positions_angstrom": [[5.513, 0.102, 5.718], [9.488, 0.556, 9.812], [9.45, 4.831, 12.29], [6.298, 7.511, 10.644], [1.048, 9.253, 6.481], [4.401, 6.578, 8.606], [4.369, 3.714, 9.83], [0.268, 1.223, 5.676], [5.486, 0.915, 12.785], [9.171, 1.807, 7.663], [7.974, 6.078, 5.548], [6.09, 1.415, 11.421], [6.774, 4.021, 6.527], [9.333, 6.546, 8.29], [7.775, 1.635, 11.658], [2.059, 8.61, 8.795], [6.018, 9.941, 15.561], [5.366, 3.629, 8.608], [9.333, 6.366, 9.908], [2.837, 3.448, 9.168], [5.083, 7.735, 9.562], [8.251, 4.642, 6.327], [4.303, 5.057, 10.649], [8.249, 7.017, 12.176], [8.054, 1.384, 14.848], [6.03, 10.327, 8.732], [4.247, 4.987, 6.564], [6.19, 0.29, 10.246], [10.263, 1.562, 8.815], [2.382, 8.394, 10.363], [8.074, 7.434, 7.735], [4.642, 2.486, 6.309], [9.298, 1.867, 6.042], [9.106, 3.44, 5.605], [10.177, 0.655, 12.235], [2.879, 0.58, 6.217], [8.861, 0.435, 11.282], [2.18, 5.716, 11.967], [4.71, 0.629, 8.191], [7.489, 8.835, 5.622], [6.316, 8.595, 13.065], [4.408, 0.924, 6.601], [2.047, 6.896, 10.843], [1.308, 0.456, 11.978], [7.22, 0.104, 7.678], [1.738, 1.578, 14.654], [5.75, 8.758, 8.494], [9.016, 5.047, 7.716], [2.831, 7.26, 6.66], [1.902, 1.699, 11.114], [1.641, 9.539, 11.263], [1.318, 0.357, 6.597], [1.547, 7.996, 7.387], [1.671, 3.116, 10.293], [1.208, 6.263, 13.154], [1.625, 4.322, 11.343], [7.268, 7.373, 6.302], [4.265, 6.544, 6.984], [8.192, 9.473, 11.428], [5.257, 3.793, 6.996], [1.049, 0.831, 8.134], [7.214, 8.23, 11.794], [5.643, 7.14, 6.342], [7.098, 10.354, 6.066], [5.172, 2.704, 10.951], [3.993, 8.52, 10.475], [0.276, 7.023, 7.67], [7.649, 6.872, 17.417], [0.657, 2.645, 14.204], [0.242, 2.918, 9.551], [8.124, 0.929, 5.404], [8.586, 5.637, 11.196], [5.571, 1.802, 20.674], [0.534, 1.934, 24.976], [0.534, 7.189, 24.974], [5.787, 3.088, 25.397], [0.778, 6.781, 15.686], [3.384, 3.266, 16.756], [9.288, 8.339, 25.398], [9.285, 9.774, 23.87], [0.699, 0.717, 21.313], [9.342, 10.393, 21.684], [2.279, 8.337, 25.4], [7.534, 7.191, 24.979], [7.534, 0.685, 23.389], [4.033, 0.685, 23.387], [2.284, 4.524, 23.877], [5.784, 8.339, 25.406], [9.284, 5.897, 25.347], [2.244, 5.03, 21.67], [0.28, 2.384, 20.291], [3.994, 4.393, 19.706], [5.534, 8.159, 14.817], [2.312, 8.842, 19.46], [7.408, 0.657, 21.17], [5.848, 7.116, 21.357], [7.538, 3.411, 23.582], [4.034, 5.936, 23.392], [0.537, 5.928, 23.394], [0.726, 10.309, 19.541], [0.536, 3.402, 23.585], [4.034, 7.187, 24.978], [5.781, 0.647, 25.344], [2.283, 9.772, 23.869], [5.494, 2.907, 16.996], [0.534, 8.652, 23.576], [2.287, 5.895, 25.348], [5.786, 4.528, 23.873], [4.295, 4.98, 16.125], [4.049, 0.704, 21.274], [6.846, 7.402, 18.695], [5.784, 9.776, 23.874], [9.288, 4.526, 23.876], [7.461, 5.963, 21.286], [5.796, 4.623, 21.748], [9.294, 4.679, 21.73], [2.112, 3.558, 20.035], [3.645, 7.363, 20.009], [2.282, 3.084, 25.405], [7.989, 2.168, 20.011], [4.035, 3.41, 23.588], [0.53, 4.932, 19.634], [0.84, 7.741, 20.27], [4.19, 5.838, 21.205], [3.546, 8.009, 15.017], [9.283, 0.644, 25.342], [4.035, 8.659, 23.589], [0.534, 0.678, 23.39], [5.715, 9.985, 21.782], [2.284, 9.947, 21.735], [7.533, 5.938, 23.394], [9.903, 8.81, 14.566], [6.202, 4.688, 15.636], [9.284, 3.087, 25.402], [5.782, 5.897, 25.347], [5.921, 6.163, 14.345], [7.534, 1.941, 24.972], [0.298, 6.163, 21.256], [7.533, 8.659, 23.588], [2.283, 0.642, 25.341], [4.033, 1.937, 24.973], [9.269, 3.646, 19.745], [3.932, 10.126, 19.596], [9.01, 7.182, 21.019], [0.293, 1.255, 17.834], [5.843, 1.446, 14.788], [7.275, 7.738, 16.078], [7.226, 4.882, 10.929], [3.251, 2.141, 15.106], [9.101, 4.84, 15.073], [1.412, 8.912, 15.537], [1.801, 4.352, 16.4], [10.312, 5.17, 16.845], [5.611, 4.936, 12.342], [1.961, 0.42, 13.481], [6.004, 3.347, 19.231], [9.701, 3.21, 17.877], [7.314, 5.306, 17.146], [5.614, 8.648, 19.854], [9.391, 10.151, 17.508], [2.651, 5.938, 14.93], [9.066, 3.077, 13.739], [7.585, 4.791, 19.674], [1.255, 0.706, 15.954], [9.768, 6.645, 13.923], [8.371, 9.867, 15.627], [7.492, 9.829, 19.791], [3.488, 5.474, 12.933], [1.935, 8.739, 17.624], [2.527, 2.057, 21.305], [2.398, 2.494, 18.371], [6.43, 3.529, 14.035], [9.235, 7.003, 17.796], [9.392, 8.758, 19.264]]}, "run_times": ["melt and quench of 2 cells with the learned potential PET-MAD, 64 runs (174 atoms): 2,222 to 5,512 s each on 4 vCPUs (AMD EPYC, Intel Xeon).", "r²SCAN relaxation, 128 runs (174 atoms): 111 to 937 s each on 16 vCPUs (AMD EPYC, Intel Xeon).", "HSE06 single point, 4 runs (174 atoms): 446 to 554 s each on 16 vCPUs (AMD EPYC)."]}